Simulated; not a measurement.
{"fragment": "CCHCHCCCHO", "formula": "C6H3O", "face": "Rh(211)", "about": "Part of a network of reactions for the thermal atomic layer deposition of Rh on itself. The slab was cut from the crystal at rev-vdW-DF2's lattice (a = 3.811 Å), and is 8.4 Å thick, with its lowest 50% of atoms held. It has (111) terraces three atoms wide, between (100) steps. In rev-vdW-DF2's tests of this slab with Cl, CO and an adatom, a finer k-mesh than the energies' moved an energy of adsorption by up to 0.02 eV (1.3%), a wider cell (where the site was the same) by 0.006 eV (0.4%), and more held layers by 0.03 eV (1.7%), where the percentages are of those energies' mean size. The clean slab has no moment in rev-vdW-DF2, but r²SCAN+rVV10 has a magnetic state that is 2 meV an atom lower, which isn't used.", "method": "Plane-wave PAW DFT. rev-vdW-DF2 made the structures and vibrations, from starts that learned potentials proposed, and r²SCAN+rVV10, optB88-vdW and RPBE are single points on those structures. optB88-vdW is close kin to rev-vdW-DF2, so their agreement shows little, and RPBE has no dispersion, so it binds large fragments too weakly. A star marks what is adsorbed. Each fragment is alone in its cell on a clean face, where a film that grows is crowded and rough. Energies are electronic, with no zero-point energy unless they say so. The slab is Rh72, with its lowest 36 atoms held, in a cell of 1.07 nm² by 25 Å, with a dipole correction. Its k-mesh is 2×2 shifted for structures and 3×3 for energies, which are extrapolated from a Gaussian smearing of 0.2 eV. Each energy had a search for lower electronic states. rev-vdW-DF2's also tested for a magnet, and the other methods have spin only where it found one. Free molecules and solids were relaxed in rev-vdW-DF2 too, in cells and meshes of their own, and each method has one cutoff for them and the slab. Atoms count as bonded within 1.22 times the sum of their covalent radii plus 0.1 Å, and hollows of different stacking aren't told apart. Wavenumbers are with the slab held still, so by the reduced mass the stretch of a bond to one of its atoms is too low, by up to about half where that atom is much the lighter.", "search": "The learned potential PET-MAD relaxed 112 starts, which were made by docking it at random sites. It then tried 96 changes to the lowest. Another learned potential relaxed 144 more starts. DFT relaxed 5 of the proposed structures.", "known_errors": ["Against 9 binding energies of H, O and small molecules on Ru, Rh and Ir, derived from measurements, the mean absolute error was 0.33 eV (29% of the mean size) in rev-vdW-DF2, 0.49 (43%) in r²SCAN+rVV10, 0.33 (29%) in optB88-vdW and 0.29 (25%) in RPBE. In rev-vdW-DF2, all of them were too strong. RPBE's error is mostly that of NH₃ and two alkanes, which it binds too weakly or not at all. In rev-vdW-DF2, 7 differences between them of over 0.2 eV (0.61 on average) were 25% off, and 100% had the right sign. So rev-vdW-DF2 missed our pass mark (0.2 eV and 25%, with differences under 50% off and 85% right in sign). Trends between faces are barely tested. No measured case had a halogen, a precursor or a large ligand, or was on Mo or a compound.", "A random 75 early fragments were searched again, about three times as hard and from another seed. In rev-vdW-DF2 that found a state over 0.1 eV lower (3% of a mean formation energy) in 6 of them, by at most 0.8 eV. The larger ones among them had had about 50 to 65 starts on PET-MAD, where later ones have 112."], "first_starts_that_became_something_else_on_PET-MAD": {"CHCCHCCCHO*": 2, "cyclo[C(CHO)CCHCHC]*": 1, "CCCHCCCHO* + H*": 1, "CCHCHCCCO* + H*": 1, "others": 2}, "formation_energy_eV": {"reaction": "6 CH4(g) + H2O(g) → CCHCHCCCHO* + 11.5 H2(g)", "rev-vdW-DF2": 6.06, "r²SCAN+rVV10": 6.69, "optB88-vdW": 6.22, "RPBE": 8.7, "range": "2.64 eV, 38% of their mean size (0.63 eV without RPBE)", "signs": "agree"}, "in_rev-vdW-DF2": {"bonded": "C to 3 Rh; C to 1 Rh (×2); C to 2 Rh (×2); O to 1 Rh", "bonds_to_the_slab_Å": {"C1–Rh(s)": [1.95, 1.99, 2.05], "C2–Rh(s)": [2.36], "C4–Rh(s)": [2.17], "C6–Rh(s)": [2.06, 2.11], "C7–Rh(s)": [2.04, 2.15], "O10–Rh(s)": [2.15]}, "own_bonds_Å": {"C1–C2": 1.45, "C2–C4": 1.45, "C4–C6": 1.44, "C6–C7": 1.43, "C7–C8": 1.44, "C8–O10": 1.26}, "bader_charge_e": -0.88, "bader_charges_e": {"C1": -0.3, "C2": -0.08, "C4": -0.06, "C6": -0.19, "C7": -0.21, "C8": 0.83, "O10": -1.05}, "work_function_eV": {"clean": 5.15, "with_it": 4.56}, "d_band_centre_of_the_bonded_atoms_when_clean_eV": -1.77, "largest_move_of_a_slab_atom_Å": 0.19, "wavenumbers_cm-1": "117 180 223 260 266 301 339 358 389 405 486 509 560 631 702 753 828 878 923 1010 1079 1121 1240 1277 1309 1399 1440 2907 3019 3047", "poses_and_their_eV_above_it_on_the_structures_mesh": [["C to 3 Rh; C to 1 Rh (×2); C to 2 Rh (×2); O to 1 Rh", 0.0], ["C to 3 Rh; C to 1 Rh (×3); C to 2 Rh (×2); O to 1 Rh", 0.13], ["C to 3 Rh (×2); C to 1 Rh (×3); C to 2 Rh; O to 1 Rh", 0.18], ["C to 3 Rh; C to 1 Rh (×3); C to 2 Rh (×2); O to 1 Rh", 0.25], ["C to 4 Rh; C to 2 Rh (×2); O to 1 Rh", 0.49]], "structure_Å": "C1 0.00 0.00 0.10; C2 -0.50 -0.67 1.28; H3 -1.03 -0.10 2.06; C4 0.30 -1.83 1.62; H5 0.29 -2.24 2.64; C6 1.29 -2.18 0.64; C7 2.56 -2.82 0.58; C8 3.59 -2.80 1.60; H9 3.28 -2.90 2.66; O10 4.82 -2.69 1.37; Rh(s) -1.14 0.46 -1.42; Rh(s) 1.01 -1.26 -1.18; Rh(s) 1.32 1.33 -0.58; Rh(s) -2.44 -1.28 0.07; Rh(s) -0.51 -3.13 0.09; Rh(s) 3.10 -2.95 -1.38; Rh(s) 1.70 -4.71 0.03; Rh(s) 5.53 -2.13 -0.58"}, "run_times": ["a search for a fragment's poses with the learned potential PET-MAD (82 atoms): 884 s on 16 vCPUs (AMD EPYC).", "relaxations with a learned potential, and not DFT (82 atoms): 16 s on one shared H100.", "rev-vdW-DF2 relaxation of a slab, 6 runs (72 to 82 atoms): 34 to 205 s each on 16 vCPUs (AMD EPYC, Intel Xeon).", "rev-vdW-DF2 single point on a slab, with a search for lower electronic states, 3 runs (72 to 82 atoms): 25 to 1,373 s each on 16 vCPUs (AMD EPYC, Intel Xeon).", "r²SCAN+rVV10 single point on a slab, with a search for lower electronic states, 2 runs (72 to 82 atoms): 122 to 192 s each on 16 vCPUs (AMD EPYC).", "optB88-vdW single point on a slab, with a search for lower electronic states, 2 runs (72 to 82 atoms): 38 to 82 s each on 16 vCPUs (AMD EPYC).", "RPBE single point on a slab, with a search for lower electronic states, 2 runs (72 to 82 atoms): 29 to 59 s each on 16 vCPUs (AMD EPYC).", "rev-vdW-DF2 force constants of an adsorbate by finite differences in the DFT code, 2 runs (82 atoms): 526 to 679 s each on 16 vCPUs (AMD EPYC)."]}